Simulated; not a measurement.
{"reaction": "Ag(MeCp) → Ag + MeCp", "what": "Loss of MeCp from (methylcyclopentadienyl)silver as a radical, in the gas", "ligands": {"MeCp": "methylcyclopentadienyl"}, "about": "Each species is calculated as one uncharged molecule in vacuum, in its lowest form found, whatever its form in a real solid, liquid or vapour. Molecules are chosen to fill series, and some have never been made.", "series": ["Loss of MeCp from M(MeCp) as a radical, in the gas", "Loss of X from AgX as a radical, in the gas"], "method": {"program": "The DFT code, in Gaussian basis sets, with all electrons and scalar relativity (X2C).", "structures": "Shapes, conformers and spins were searched with the learned potential OrbMol-v2. The lowest few of each spin were then relaxed in PBE0-D3(BJ), which also gave the harmonic vibrations. That used x2c-TZVPPall on C and H, and the energies' basis on other atoms.", "energies": "Single points on those structures, each with a search for lower electronic states, in x2c-TZVPPall (quadruple zeta from K on) with added diffuse functions, and with no counterpoise correction. Open shells are unrestricted, and so is a singlet where that lowers it. Each species has the spin that is lowest in ωB97M-V, which is the main method. ωB97M(2) is a double hybrid. Its second-order term can fail badly for a partly filled d shell, above all in the first row.", "CCSD(T)": "On restricted Hartree–Fock orbitals, in x2c-TZVPPall, plus MP2's change on going to x2c-QZVPPall with added diffuse functions. Hf to Hg instead have cc-pwCVTZ-PP and cc-pwCVQZ-PP, with core potentials. The valence is correlated, with any shells just under it, and the rest is frozen. It isn't extrapolated to a complete basis.", "thermal_terms": "An ideal gas at 1 bar, of rigid rotors with PBE0-D3(BJ)'s unscaled harmonic vibrations. The entropy of modes under about 100 cm⁻¹ is damped by Grimme's formula. Only one conformer counts, so entropies and free energies of floppy molecules are rough. All the methods share these terms, and the spin–orbit shift.", "charges_and_bond_orders": "Intrinsic charges and spin populations come from the DFT code's own form of intrinsic atomic orbitals, and bond orders are Wiberg–Mayer indices in similar orbitals.", "spin_orbit_coupling": "Its shift is that of self-consistent two-component PBE0, in a triple-zeta basis with spin–orbit core potentials on heavy atoms. A light degenerate radical has its first-order lowering instead, and a free F, Cl or Br atom has its hydride's shift plus that lowering (an atom's from the DFT code's built-in PBE atom)."}, "check_against_measurements": "This reaction counts as unchecked, as the check had too few cases like it. On 30 measured transition metals' bond enthalpies (nearly all to F, Cl or methyl, and none of them to Zr or Hf), ωB97M-V is off by a mean of 18 kJ/mol (4.8%), and passes the marks that were set beforehand.", "check_of_the_search": "Of 139 random reactions that were searched again, with 2.5 times the effort and other random starts, 0 of 263 species and 2 of 32 saddles came out over 4 kJ/mol lower. The largest fall in a barrier was 41 kJ/mol (13%). The reaction enthalpies moved by a mean of 0.1 kJ/mol (0.04%). That leaves out 1 whose repeat hadn't ended.", "products_less_reactants": {"enthalpy_at_298_K_kJ_per_mol": {"ωB97M-V": 138.9, "PBE0-D3(BJ)": 132.1, "r²SCAN-D4": 136.3, "ωB97M(2)": 142.4, "CCSD(T)": 146.8}, "agreement": "The 5 values agree on its sign. They span 15 kJ/mol, or 11% of ωB97M-V's.", "its_parts_kJ_per_mol": {"ωB97M-V electronic energy": 142.9, "spin–orbit shift": 0.6, "PBE0-D3(BJ) zero-point energy": -6.6, "heating to 298 K": 2.1}, "PBE0-D3(BJ)_entropy_at_298_K_J_per_mol_K": 122, "ωB97M-V_Gibbs_energy_at_1_bar_kJ_per_mol": {"298 K": 103, "500 K": 77, "700 K": 51}, "D3(BJ)_dispersion's_part_of_PBE0's_value_kJ_per_mol": 9.7}, "the_broken_bond_in_PBE0-D3(BJ)": {"ligand": "MeCp", "binds": "by 1 of its 5 possible donor atoms", "distances_Å": {"Ag–C": [2.156, 2.747, 2.809, 3.468, 3.507]}, "sum_of_those_bonds'_orders": 0.9, "relaxed_force_constant_N_per_m": 125, "ligand's_intrinsic_charge_e": -0.48, "ligand's_Bader_charge_e": -0.33, "electronic_energy_to_part_the_unrelaxed_fragments_kJ_per_mol": 164, "their_relaxation_afterwards_kJ_per_mol": {"the rest": 0, "the ligand": -28}}, "ceilings_on_the_rate": {"method": "A rough ceiling, as no path was searched: the equilibrium constant, times the rate at which the two products would rejoin if every collision of hard spheres 5 Å across did so, and at most kT/h. A barrier to rejoining, a change of spin or the need to line up makes the real rate lower, perhaps by powers of ten. It's the forward rate alone, in the high-pressure limit, so a small molecule at a reactor's pressure can be far slower, and a surface far faster. The rates aren't checked against measurements, and an error of 10 kJ/mol changes one 8-fold at 300 °C. The methods share their entropies, whose error can be tenfold too, and isn't in the spread.", "200 °C": {"log10_of_the_rate_per_s": {"ωB97M-V": 0.9, "PBE0-D3(BJ)": 1.7, "r²SCAN-D4": 1.2, "ωB97M(2)": 0.5, "CCSD(T)": 0.0}, "spread_across_methods_in_powers_of_ten": 1.6, "in_ωB97M-V": {"set_by": "the products' parting", "ΔH_kJ_per_mol": 139, "log10_of_the_prefactor_of_exp(−ΔH/RT)_per_s": 16.3}}, "300 °C": {"log10_of_the_rate_per_s": {"ωB97M-V": 3.6, "PBE0-D3(BJ)": 4.2, "r²SCAN-D4": 3.8, "ωB97M(2)": 3.3, "CCSD(T)": 2.9}, "spread_across_methods_in_powers_of_ten": 1.3, "in_ωB97M-V": {"set_by": "the products' parting", "ΔH_kJ_per_mol": 139, "log10_of_the_prefactor_of_exp(−ΔH/RT)_per_s": 16.3}}, "400 °C": {"log10_of_the_rate_per_s": {"ωB97M-V": 5.5, "PBE0-D3(BJ)": 6.0, "r²SCAN-D4": 5.7, "ωB97M(2)": 5.2, "CCSD(T)": 4.9}, "spread_across_methods_in_powers_of_ten": 1.1, "in_ωB97M-V": {"set_by": "the products' parting", "ΔH_kJ_per_mol": 139, "log10_of_the_prefactor_of_exp(−ΔH/RT)_per_s": 16.3}}}, "species": [{"species": "Ag(MeCp)", "name": "(methylcyclopentadienyl)silver", "formula": "C6H7Ag", "spin": "singlet", "spins_tried": ["singlet", "triplet"], "starts_relaxed": {"by the learned potential": 30, "by DFT, until clearly higher": 2}, "in_PBE0-D3(BJ)": {"bonds_to_the_centre": [{"ligand": "MeCp", "count": 1, "binds": "by 1 of its 5 possible donor atoms", "distances_Å": {"Ag–C": [2.156, 2.747, 2.809, 3.468, 3.507]}, "sum_of_those_bonds'_orders": 0.9, "relaxed_force_constant_N_per_m": 125, "ligand's_intrinsic_charge_e": -0.48}], "centre's_charge_e": {"intrinsic": 0.47, "Bader": 0.34}, "dipole_moment_D": 3.38, "highest_filled_level_eV": -5.56, "orbital_gap_eV": 3.08, "zero_point_energy_kJ_per_mol": 287.7, "entropy_at_298_K_J_per_mol_K": 372, "strongest_harmonic_infrared_bands_[cm⁻¹,km/mol]": [[796, 56], [818, 50], [1024, 43], [1476, 52], [3030, 49]], "atoms_Å": "Ag 0.000 0.000 0.000; C -0.729 -2.842 -1.848; C -1.766 -1.965 -2.305; C -3.173 -2.373 -2.577; C -1.240 -0.701 -2.421; C 0.153 -0.741 -2.019; C 0.430 -2.130 -1.681; H -0.855 -3.900 -1.659; H -3.746 -1.551 -3.010; H -3.686 -2.690 -1.664; H -3.217 -3.215 -3.273; H -1.753 0.174 -2.795; H 0.906 -0.085 -2.446; H 1.402 -2.520 -1.414"}}, {"species": "Ag", "name": "silver atom", "formula": "Ag", "spin": "doublet", "⟨S²⟩_in_ωB97M-V": 0.75, "in_PBE0-D3(BJ)": {"centre's_intrinsic_spin_population": 1.0, "dipole_moment_D": 0.0, "highest_filled_level_eV": -5.29, "orbital_gap_eV": 2.48, "zero_point_energy_kJ_per_mol": 0.0, "entropy_at_298_K_J_per_mol_K": 173, "atoms_Å": "Ag 0.000 0.000 0.000"}}, {"species": "MeCp", "name": "methylcyclopentadienyl radical", "formula": "C6H7", "smiles": "CC1=CC=C[CH]1", "spin": "doublet", "⟨S²⟩_in_ωB97M-V": 0.765}], "run_times": ["search over shapes, conformers and spins, with the learned potential OrbMol-v2, 2 runs (13 to 14 atoms): 31 to 47 s each on 4 vCPUs (AMD EPYC).", "PBE0-D3(BJ) relaxations and vibrations, in the DFT code (14 atoms): 258 s on 8 vCPUs (AMD EPYC).", "single points in four functionals, with PBE0's charges and bond orders, in the DFT code (14 atoms): 270 s on 8 vCPUs (AMD EPYC).", "PBE0-D3(BJ) relaxations and vibrations, in the DFT code, 2 runs (1 to 13 atoms): 11 to 57 s each on 4 vCPUs (AMD EPYC).", "single points in four functionals, with PBE0's charges and bond orders, in the DFT code, 2 runs (1 to 13 atoms): 19 to 67 s each on 4 vCPUs (AMD EPYC).", "PBE0 single points without and with spin–orbit coupling, in the DFT code, 3 runs (1 to 14 atoms): 4 to 28 s each on 4 vCPUs (AMD EPYC).", "CCSD(T) in a triple-zeta basis, and MP2 in a quadruple-zeta one, in the DFT code, 2 runs (13 to 14 atoms): 118 to 189 s each on 16 vCPUs (AMD EPYC).", "CCSD(T) in a triple-zeta basis, and MP2 in a quadruple-zeta one, in the DFT code (1 atoms): 6 s on 4 vCPUs (AMD EPYC).", "PBE0-D3(BJ) single points of the two unrelaxed fragments, in the DFT code (13 atoms): 11 s on 4 vCPUs (AMD EPYC)."]}